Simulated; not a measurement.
{"material": "amorphous C₉₄Si₆ at 3.417 g/cm³", "family": "covalent amorphous films", "design": {"base": "C", "second": "Si", "second_percent": 6, "third": null, "third_percent": 0, "fourth": null, "fourth_percent": 0, "packing": 104}, "nominal_atomic_percent": {"C": 94.0, "Si": 6.0}, "method": "One cell of this glass, which learned potentials quenched from the melt and DFT then relaxed. One cell's values scatter about the glass's. Springs hindered gas molecules from forming while it was hot, and where there is Si they also hinder any O from bonding to C or H. The density is an input. So fast a quench leaves far more dangling bonds than a real film has, and the composition may really crystallise or unmix. VASP then calculated the cells in r²SCAN+rVV10 at one k-point, without spin. A cell counts as relaxed if no force is over 0.15 eV/Å. A learned potential proposes how the ions follow a strain or a field, and directions in which it slides are pinned. That can leave one cell's modulus a fifth too high. The moduli are Voigt's averages, an upper bound. Neighbours are counted within 0.4 Å of the sum of their covalent radii but not across four-membered rings, and their means are over the atoms other than hydrogen. The mean bond length averages each kind of bond's median, and leaves out bonds to hydrogen. The formation energy is from the elements' crystals and molecules, whose runs had their own cutoff and k-meshes, with no correction. The electrons' responses are plain r²SCAN's. The spectrum is of independent electrons on a finer mesh, with the empty bands raised by HSE06's shift. The index is at 633 nm, from ε∞ in a finite field, with that spectrum's dispersion. A defect's absorption can pull a cell's index below √ε∞.", "check_against_measurements": {"summary": "Against measurements on deposited films, at their measured densities, this method's mean error, and its root-mean-square error in a change, were: Young's modulus 15% high and 31% (9 cases, and 4 with no value); index 31% high and 76% (10 cases, and 7 with no value); dielectric constant κ 4% low and 23% (13 cases, and 1 with no value). Over amorphous materials of all sorts, they were 1% high and 2% for 50 bond lengths, and 1% high and 13% for 53 coordination numbers. The index did no better than predicting no change. No formation energy or thermal conductivity was compared.", "properties": {"Young's modulus": {"bar": "missed, with an error in a change of 31%, against a bar of 22% and 143% for predicting no change", "least_change_taken_as_resolved": "37%"}, "dielectric constant κ": {"bar": "missed, with an error in a change of 23%, against a bar of 15% and 40% for predicting no change", "least_change_taken_as_resolved": "27%"}, "mean bond length": {"bar": "missed, with an error in a change of 2.7% among films, against a bar of 2% and 22% for predicting no change", "least_change_taken_as_resolved": "4%"}, "mean coordination number": {"bar": "missed, with an error in a change of 13% (15% among films), against a bar of 10% and 69% for predicting no change", "least_change_taken_as_resolved": "17%"}}, "failed": {"refractive index": "an error in a change of 76%, against a bar of 3.5% and 18% for predicting no change"}}, "atoms_in_the_cell": {"C": 94, "Si": 6}, "density_g_per_cm3": 3.417, "youngs_modulus_gpa": 814.532, "mean_coordination": 3.96, "mean_bond_length_angstrom": 1.581, "formation_energy_ev_per_atom": 0.651, "pressure_gpa": 19.039, "bulk_modulus_gpa": 401.328, "shear_modulus_gpa": 350.567, "failures": [], "structure_from_the_learned_potential": {"cubic_cell_side_angstrom": 8.575, "positions_angstrom": {"C": [[7.099, 1.499, 1.396], [0.176, 7.791, 5.236], [5.692, 4.167, 4.993], [2.392, 8.441, 6.867], [6.279, 0.195, 0.877], [3.611, 5.01, 2.132], [0.253, 0.439, 8.041], [0.405, 7.54, 8.527], [1.216, 0.752, 6.955], [7.685, 7.173, 6.246], [6.272, 5.12, 6.151], [8.099, 5.606, 4.357], [2.74, 7.227, 7.712], [7.015, 4.432, 7.28], [1.967, 0.804, 4.622], [1.815, 7.042, 0.269], [2.539, 6.271, 6.574], [0.476, 4.477, 3.799], [3.318, 6.636, 5.421], [7.626, 2.712, 5.47], [4.042, 7.731, 1.404], [6.564, 6.132, 0.388], [2.439, 7.884, 1.352], [4.12, 7.081, 8.43], [1.024, 3.189, 7.462], [3.016, 1.518, 5.38], [2.739, 4.783, 6.839], [0.06, 1.152, 1.902], [0.392, 3.682, 1.298], [1.233, 2.124, 6.524], [6.778, 0.134, 4.204], [8.338, 7.37, 1.434], [1.235, 3.877, 4.978], [6.848, 3.379, 4.549], [2.989, 5.788, 4.276], [4.09, 5.799, 3.284], [8.303, 0.137, 4.062], [8.476, 3.427, 2.799], [2.739, 4.178, 4.665], [6.426, 4.816, 2.698], [2.826, 1.374, 2.26], [1.169, 5.48, 2.834], [7.803, 5.435, 8.15], [0.644, 1.428, 4.232], [6.435, 7.958, 6.672], [3.267, 3.186, 3.67], [7.41, 1.192, 7.638], [3.396, 1.538, 0.139], [0.523, 2.478, 5.282], [0.213, 5.073, 0.74], [2.169, 4.952, 1.88], [5.182, 4.732, 3.606], [7.164, 6.005, 5.465], [1.722, 6.503, 3.699], [5.016, 2.891, 1.723], [5.471, 3.849, 0.558], [2.797, 4.766, 8.249], [1.366, 8.495, 5.742], [1.797, 7.849, 2.768], [1.025, 5.966, 6.342], [8.521, 6.553, 7.364], [0.645, 2.135, 2.955], [2.251, 0.826, 0.952], [4.055, 8.253, 3.8], [6.854, 1.726, 6.274], [3.881, 7.843, 5.191], [7.358, 2.289, 0.027], [8.548, 5.964, 1.982], [4.059, 2.249, 4.614], [4.178, 1.646, 1.441], [4.503, 7.146, 2.862], [0.667, 6.488, 4.823], [7.427, 5.868, 3.058], [1.234, 4.45, 6.433], [4.272, 3.789, 2.741], [3.499, 4.011, 5.93], [4.94, 0.387, 1.557], [3.584, 0.386, 6.172], [1.875, 3.535, 1.597], [0.19, 2.723, 0.17], [6.253, 2.311, 2.4], [2.142, 2.586, 2.695], [0.3, 8.354, 2.536], [6.4, 0.413, 5.596], [2.685, 0.287, 3.393], [1.741, 5.52, 0.516], [6.273, 0.305, 7.931], [4.725, 3.233, 5.694], [0.786, 1.275, 0.612], [6.086, 5.012, 1.255], [7.034, 3.425, 3.07], [6.31, 3.314, 7.981], [5.56, 2.522, 6.825], [6.863, 7.444, 1.278]], "Si": [[4.646, 1.088, 7.457], [5.488, 6.552, 7.348], [6.328, 7.298, 3.064], [4.297, 5.274, 0.478], [5.311, 1.092, 3.55], [2.521, 3.076, 8.541]]}}, "structure_relaxed_by_dft": {"cubic_cell_side_angstrom": 8.575, "positions_angstrom": {"C": [[7.105, 1.5, 1.409], [0.167, 7.776, 5.221], [5.692, 4.16, 5.015], [2.384, 8.42, 6.872], [6.277, 0.217, 0.906], [3.629, 5.022, 2.129], [0.247, 0.432, 8.024], [0.375, 7.524, 8.519], [1.216, 0.742, 6.943], [7.683, 7.156, 6.21], [6.278, 5.125, 6.159], [8.119, 5.597, 4.347], [2.729, 7.227, 7.708], [7.063, 4.459, 7.311], [1.954, 0.783, 4.613], [1.797, 7.038, 0.261], [2.543, 6.265, 6.56], [0.477, 4.478, 3.784], [3.334, 6.639, 5.407], [7.645, 2.67, 5.455], [4.025, 7.737, 1.402], [6.3, 6.241, 0.629], [2.43, 7.896, 1.338], [4.089, 7.13, 8.421], [1.073, 3.165, 7.445], [2.944, 1.538, 5.427], [2.749, 4.787, 6.819], [0.058, 1.143, 1.893], [0.4, 3.67, 1.285], [1.34, 2.106, 6.472], [6.775, 0.14, 4.238], [8.312, 7.355, 1.418], [1.248, 3.876, 4.952], [6.862, 3.344, 4.567], [2.99, 5.805, 4.252], [4.1, 5.81, 3.281], [8.292, 0.135, 4.049], [8.482, 3.422, 2.783], [2.747, 4.217, 4.622], [6.442, 4.801, 2.744], [2.82, 1.376, 2.25], [1.165, 5.484, 2.806], [7.967, 5.273, 7.984], [0.646, 1.415, 4.217], [6.431, 7.958, 6.696], [3.258, 3.187, 3.656], [7.411, 1.182, 7.652], [3.402, 1.543, 0.134], [0.546, 2.466, 5.253], [0.214, 5.047, 0.692], [2.179, 4.961, 1.863], [5.183, 4.729, 3.616], [7.183, 5.991, 5.45], [1.725, 6.508, 3.67], [5.031, 2.904, 1.724], [5.501, 3.891, 0.569], [2.824, 4.766, 8.238], [1.354, 8.473, 5.745], [1.788, 7.851, 2.752], [1.053, 5.969, 6.307], [8.515, 6.529, 7.342], [0.652, 2.134, 2.945], [2.25, 0.829, 0.944], [4.037, 8.26, 3.801], [6.879, 1.725, 6.303], [3.866, 7.849, 5.19], [7.362, 2.289, 0.034], [8.532, 5.953, 1.949], [4.016, 2.266, 4.65], [4.172, 1.664, 1.43], [4.495, 7.161, 2.859], [0.68, 6.482, 4.809], [7.436, 5.867, 3.051], [1.254, 4.434, 6.425], [4.277, 3.79, 2.741], [3.518, 4.052, 5.881], [4.937, 0.405, 1.594], [3.569, 0.379, 6.174], [1.879, 3.541, 1.6], [0.213, 2.697, 0.155], [6.265, 2.327, 2.402], [2.139, 2.584, 2.696], [0.287, 8.345, 2.526], [6.471, 0.407, 5.63], [2.676, 0.282, 3.394], [1.749, 5.511, 0.504], [6.276, 0.295, 7.956], [4.711, 3.227, 5.711], [0.786, 1.27, 0.598], [6.142, 5.031, 1.299], [7.037, 3.427, 3.074], [6.344, 3.324, 7.994], [5.558, 2.528, 6.852], [6.82, 7.474, 1.35]], "Si": [[4.645, 1.06, 7.466], [5.505, 6.56, 7.413], [6.324, 7.301, 3.125], [4.287, 5.306, 0.472], [5.29, 1.069, 3.505], [2.53, 3.092, 8.561]]}}, "run_times": ["melt and quenches on learned NEPs in LAMMPS, and an anneal on PET-MAD-S 1.6, 6 runs (100 atoms): 3,885 to 5,784 s each on 4 vCPUs (AMD EPYC, Intel Xeon).", "r²SCAN+rVV10 relaxation in VASP, 6 runs (100 atoms): 292 to 702 s each on 16 vCPUs (AMD EPYC, Intel Xeon).", "r²SCAN response to a field in VASP, 4 runs (100 atoms): 321 to 1,053 s each on 16 vCPUs (AMD EPYC, Intel Xeon).", "r²SCAN+rVV10 force constants in VASP, 2 runs (100 atoms): 371 to 412 s each on 16 vCPUs (AMD EPYC).", "r²SCAN+rVV10 elastic constants in VASP, 5 runs (100 atoms): 299 to 477 s each on 16 vCPUs (AMD EPYC, Intel Xeon).", "HSE06 levels in VASP, 4 runs (100 atoms): 38 to 66 s each on 16 vCPUs (AMD EPYC, Intel Xeon).", "r²SCAN optical spectrum in VASP, 4 runs (100 atoms): 122 to 205 s each on 16 vCPUs (AMD EPYC, Intel Xeon).", "r²SCAN+rVV10 force constants in VASP, with no result, 2 runs: 285 to 321 s each on 16 vCPUs (AMD EPYC).", "r²SCAN+rVV10 elastic constants in VASP, with no result: 286 s on 16 vCPUs (AMD EPYC)."]}